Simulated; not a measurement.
{"formula": "SrTaO2N", "space_group": "Pc", "property": "refractive index and optical absorption", "method": {"name": "r²SCAN by independent particles, moved to HSE06's gap, without excitons, local fields, phonons or spin–orbit coupling", "program": "dft", "known_error": "In our tests on 54 crystals with direct gaps over 1.2 eV, it missed the refractive index measured below the gap by 3% on average, while Abbe numbers were about a quarter too high, and absorption near the edge was often only half the measured."}, "notes": ["The onsets share the error of HSE06's gap. In our tests on 25 oxides of early transition metals to which it gave 2 to 4 eV, HSE06 missed the measured gap, mostly an edge of absorption, by 0.4 eV on average, and was usually too wide.", "The remaining notes are on the crystal's structure and ground state.", "The gap in r²SCAN is typically 20 to 30% too narrow, by our tests."], "caution": "Some of these results are doubtful; see the notes after them.", "values": {"refractive_index_at_long_wavelengths": 2.38, "electronic_permittivity": 5.67, "refractive_index_at_589_nm": 2.53, "refractive_index_at_589_nm_by_polarisation": {"at 22° from a": 2.44, "along b": 2.47, "at 57° from c": 2.66}, "birefringence_at_long_wavelengths": 0.146, "birefringence_at_589_nm": 0.221, "abbe_number": null, "onset_of_direct_absorption_at_1_per_μm_eV": 2.93, "onset_above_band_gap_eV": 0.27, "onset_of_direct_absorption_at_10_per_μm_eV": 3.15, "direct_absorption_at_589_nm_per_μm": 0, "efficiency_of_an_ideal_solar_cell_0.5_μm_thick_by_direct_absorption_percent": 5.9}, "structure": {"cell": {"a": 5.704, "b": 5.686, "c": 9.918, "beta": 125.02}, "sites": [["Sr", "2a", 0, 0.2484, 0], ["Sr", "2a", 0.4968, 0.2577, 0.5016], ["Ta", "2a", 0.2516, 0.247, 0.7593], ["Ta", "2a", 0.7492, 0.2397, 0.2433], ["O", "2a", 0.4336, 0.4894, 0.2137], ["O", "2a", 0.4649, 0.0116, 0.7166], ["O", "2a", 0.9248, 0.2599, 0.4855], ["O", "2a", 0.982, 0.485, 0.7604], ["N", "2a", 0.0066, 0.0117, 0.2575], ["N", "2a", 0.5152, 0.2583, 0.9908]], "relaxed_in": "r²SCAN", "starting_structure": "a calculated one from the Alexandria database"}, "ground_state": {"method": "r²SCAN", "program": "dft", "energy_above_hull_meV_per_atom": 0, "magnetic_order": "none"}, "notes_on_the_results": {"notes": ["Every transition is moved up by 0.70 eV, which makes the least direct gap 2.66 eV, as in HSE06. That is also its band gap.", "The transition across r²SCAN's least direct gap, at Γ, is weak: its Kane energy 2|p|²/m is 0.09 eV, as a mean over polarisations. The first transition at that point whose mean Kane energy is 1 eV or more lies 0.33 eV higher.", "Some polarisation reaches 1 per μm at 2.88 eV, and at 3.06 eV all of them do, a spread of 0.18 eV. The first polarisation lies at 49° from a and the last at 23° from a, 73° apart.", "Up to 10 eV, the mean ε₂, smoothed by 0.1 eV, has peaks of 5.6 at 5.6 eV and 4.7 at 6.8 eV.", "The mean index rises by 0.1476 from 656 to 486 nm, for an Abbe number of 10.4, which doesn't count, since the crystal absorbs at or near those wavelengths.", "Sunlight (AM1.5G) offers 4.4 mA/cm² above the band gap of 2.66 eV, of which a film 500 nm thick on a mirror, with no reflection at its front, absorbs 2.7. With only the radiative loss of a perfect absorber with that gap, a film's efficiency would be 5.9%.", "Spin–orbit coupling, which is left out, narrows the least direct gap by 0.05 eV, and may move the onsets by as much."]}, "run_times": {"this_property": ["HSE06 single point with band energies (20 atoms, 32 k-points, bands at 3 k-points): 52 s on 16 vCPUs (Intel Xeon).", "r²SCAN single point with independent-particle optics (20 atoms, 72 k-points, 36-point k-mesh for the optics, 178 bands, k·p interpolation between the k-points): 2.9 min on 4 vCPUs (Intel Xeon).", "r²SCAN single point with independent-particle optics (20 atoms, 72 k-points, 1 k-point for the optics, 69 empty bands): 89 s on 4 vCPUs (Intel Xeon).", "Together these used 31 vCPU-minutes."]}}